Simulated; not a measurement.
{"formula": "Fe2Ru3Ir7", "space_group": "Fmmm", "property": "Bader charges", "method": {"name": "r²SCAN, with Bader's analysis of the density", "program": "our DFT code", "known_error": "In our tests on over 100 crystals, our DFT code's and VASP's mean charges of an element differed by 0.01 e in the median, and by about 0.3 e at most, in perchlorates, where our DFT code's match a calculation with all the electrons."}, "notes": ["Sites are numbered by element in the order of the structure's list, and are given only where an element's atoms differ by 0.05 e or more.", "A Bader charge is not an oxidation state: in a salt it's usually smaller, and in an alloy it also counts how the atoms share the space.", "Our own script averages the atoms' charges, and gives any maximum of the density on a bond between two like atoms of a non-metal or metalloid to those atoms.", "Electrons between the atoms, as in an electride, count as an atom's unless the density has a maximum there.", "The values leave out spin–orbit coupling.", "The remaining notes are on the crystal's structure and ground state.", "r²SCAN puts the magnetic metals Cr, Fe and Co too low in energy beside many of their compounds, so one that has been made can seem unstable, most of all where that element is among its competing phases.", "A non-collinear magnetic order, of which none was calculated, may be lower.", "r²SCAN can give a metal moments that are too large, or that the real one lacks, and can choose the wrong order."], "values": {"mean_charges_e": {"Fe": 0.79, "Ru": 0.21, "Ir": -0.32}, "charges_of_unlike_sites_e": {"Ru1": 0.27, "Ru2": 0.18, "Ir1": -0.13, "Ir2": -0.44, "Ir3": -0.3}, "mean_basin_volumes_Å3": {"Fe": 9.4, "Ru": 13.2, "Ir": 15.3}}, "structure": {"cell": {"a": 5.369, "b": 7.614, "c": 16.143}, "sites": [["Fe", "8i", 0, 0, 0.1672], ["Ru", "4a", 0, 0, 0], ["Ru", "8i", 0, 0, 0.3344], ["Ir", "4b", 0, 0, 0.5], ["Ir", "8f", 0.25, 0.25, 0.25], ["Ir", "16j", 0.25, 0.25, 0.0848]], "relaxed_in": "r²SCAN", "starting_structure": "a calculated one from the Alexandria database"}, "ground_state": {"method": "r²SCAN", "program": "our DFT code", "energy_above_hull_meV_per_atom": 44, "magnetic_order": "antiferromagnetic"}, "run_times": {"this_property": ["Our DFT code, r²SCAN single point with Bader charges (48 atoms, 240 k-points, spin-polarised): 18 min on 16 vCPUs (AMD EPYC)."]}}